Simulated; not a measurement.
{"series": "A molecule breaks one of a surface atom's bonds (the etchant: NH₃; the proton's relay: none; the atom's end groups: H; the atom's bonds to the solid: 3; the kind of bond: one to the solid)", "what_changes": "the surface and its site, and where an atom has unlike bonds the one that breaks", "about": "These values are gathered from the members' own records, and the series may have further members that aren't given here. A pair of members is compared in the methods that have both. The methods disagree on it if two put it in opposite orders, each by more than any stated margin, and it's otherwise too close to tell if one is within that margin. Signs are counted likewise. A percentage is null where the mean size is within the margin. Agreement between methods doesn't show that they're right.", "quantities": [{"quantity": "the barrier from the lowest earlier minimum on the surface to the saddle, in eV", "methods_and_checks": ["Plane-wave PAW DFT on slabs in the DFT code, with no zero-point terms. A learned potential proposed the structures, r²SCAN+rVV10 converged them, and any other method is a single point on those. Where 17 saddles from the same search were set against experiments, mostly for small molecules on silicon and metals, r²SCAN+rVV10's energy from the gas was off by 0.38 eV on average (70% of their mean size), and too low in 16. Against seven measured activation energies of eliminations from silanes, halodisilanes and germanes in the gas, r²SCAN+rVV10 with zero-point terms was off by 0.18 eV on average (8%), and missed our mark on the changes between like reactions (0.28 eV off, or about 100% of their mean size). On those molecules ωB97M-V (7%) and CCSD(T) (5%) met our marks. The highest step of one atom's removal didn't predict the measured activation energies of eight whole etches of Si and SiO₂, and missed our mark. Three of those, all by halogens or their atoms, had a stage for which no path to a stable product was found, and the other five were off by 0.8 eV on average (about 80%). RPBE has no dispersion term, so can put a state that dispersion binds, as it does a large adsorbed molecule, far too high. The methods' agreement is therefore also counted without it. A value “on a cluster” is a hybrid's on the slab, corrected to the named method on a cluster that is cut from it, and so isn't independent of that hybrid's."], "members": [{"member": "Si(100)-(2×1), with one H on each dimer atom; site 1; (*Si)₂(*SiH)SiH; bond to *Si (a back bond)", "note": "Its own record lists a doubt.", "r²SCAN+rVV10": 1.47, "CCSD(T) on a cluster": 1.7, "HSE06-D3(BJ)": 1.51, "rev-vdW-DF2": 1.41, "RPBE": 1.49, "ωB97M-V": 1.65}, {"member": "Si(100)-(2×1), with one H on each dimer atom; site 1; (*Si)₂(*SiH)SiH; bond to *SiH (a dimer bond)", "note": "Its own record lists a doubt.", "r²SCAN+rVV10": 0.99, "CCSD(T) on a cluster": 1.12, "HSE06-D3(BJ)": 0.92, "rev-vdW-DF2": 0.92, "RPBE": 1.08, "ωB97M-V": 1.07}, {"member": "Si(111), with one H on each top Si atom; site 1; (*Si)₃SiH; bond to *Si (a back bond)", "r²SCAN+rVV10": 1.78, "CCSD(T) on a cluster": 2.01, "HSE06-D3(BJ)": 1.83, "rev-vdW-DF2": 1.74, "RPBE": 2.07, "ωB97M-V": 1.93}], "agreement": {"margin": 0.03, "all methods but CCSD(T) on a cluster and RPBE": {"on_each_member's_sign": {"agree": 3, "disagree": 0}, "on_each_pair's_order": {"agree": 3, "disagree": 0}}, "all methods": {"on_each_member's_sign": {"agree": 3, "disagree": 0}, "on_each_pair's_order": {"agree": 3, "disagree": 0}}, "HSE06-D3(BJ) against r²SCAN+rVV10": {"on_each_member's_sign": {"agree": 3, "disagree": 0}, "on_each_pair's_order": {"agree": 3, "disagree": 0}, "mean_difference": 0.00667, "mean_absolute_difference_as_percent_of_the_mean_size": 3.8, "mean_absolute_difference_in_changes_between_members_as_percent_of_their_mean_size": 15.2}, "rev-vdW-DF2 against r²SCAN+rVV10": {"on_each_member's_sign": {"agree": 3, "disagree": 0}, "on_each_pair's_order": {"agree": 3, "disagree": 0}, "mean_difference": -0.0567, "mean_absolute_difference_as_percent_of_the_mean_size": 4.0, "mean_absolute_difference_in_changes_between_members_as_percent_of_their_mean_size": 3.8}, "ωB97M-V against r²SCAN+rVV10": {"on_each_member's_sign": {"agree": 3, "disagree": 0}, "on_each_pair's_order": {"agree": 3, "disagree": 0}, "mean_difference": 0.137, "mean_absolute_difference_as_percent_of_the_mean_size": 9.7, "mean_absolute_difference_in_changes_between_members_as_percent_of_their_mean_size": 12.7}, "CCSD(T) on a cluster against r²SCAN+rVV10": {"on_each_member's_sign": {"agree": 3, "disagree": 0}, "on_each_pair's_order": {"agree": 3, "disagree": 0}, "mean_difference": 0.197, "mean_absolute_difference_as_percent_of_the_mean_size": 13.9, "mean_absolute_difference_in_changes_between_members_as_percent_of_their_mean_size": 12.7}, "RPBE against r²SCAN+rVV10": {"on_each_member's_sign": {"agree": 3, "disagree": 0}, "on_each_pair's_order": {"agree": 3, "disagree": 0}, "mean_difference": 0.133, "mean_absolute_difference_as_percent_of_the_mean_size": 9.4, "mean_absolute_difference_in_changes_between_members_as_percent_of_their_mean_size": 34.2}}}, {"quantity": "the largest rise on the whole way from the reactants to the products, any desorption included, in eV", "methods_and_checks": ["Plane-wave PAW DFT on slabs in the DFT code, with no zero-point terms. A learned potential proposed the structures, r²SCAN+rVV10 converged them, and any other method is a single point on those. Where 17 saddles from the same search were set against experiments, mostly for small molecules on silicon and metals, r²SCAN+rVV10's energy from the gas was off by 0.38 eV on average (70% of their mean size), and too low in 16. Against seven measured activation energies of eliminations from silanes, halodisilanes and germanes in the gas, r²SCAN+rVV10 with zero-point terms was off by 0.18 eV on average (8%), and missed our mark on the changes between like reactions (0.28 eV off, or about 100% of their mean size). On those molecules ωB97M-V (7%) and CCSD(T) (5%) met our marks. The highest step of one atom's removal didn't predict the measured activation energies of eight whole etches of Si and SiO₂, and missed our mark. Three of those, all by halogens or their atoms, had a stage for which no path to a stable product was found, and the other five were off by 0.8 eV on average (about 80%). RPBE has no dispersion term, so can put a state that dispersion binds, as it does a large adsorbed molecule, far too high. The methods' agreement is therefore also counted without it. A value “on a cluster” is a hybrid's on the slab, corrected to the named method on a cluster that is cut from it, and so isn't independent of that hybrid's."], "members": [{"member": "Si(100)-(2×1), with one H on each dimer atom; site 1; (*Si)₂(*SiH)SiH; bond to *Si (a back bond)", "note": "Its own record lists a doubt.", "r²SCAN+rVV10": 1.47, "CCSD(T) on a cluster": 1.7, "HSE06-D3(BJ)": 1.51, "rev-vdW-DF2": 1.41, "RPBE": 1.65, "ωB97M-V": 1.65}, {"member": "Si(100)-(2×1), with one H on each dimer atom; site 1; (*Si)₂(*SiH)SiH; bond to *SiH (a dimer bond)", "note": "Its own record lists a doubt.", "r²SCAN+rVV10": 0.99, "CCSD(T) on a cluster": 1.12, "HSE06-D3(BJ)": 0.92, "rev-vdW-DF2": 0.92, "RPBE": 1.18, "ωB97M-V": 1.07}, {"member": "Si(111), with one H on each top Si atom; site 1; (*Si)₃SiH; bond to *Si (a back bond)", "r²SCAN+rVV10": 1.78, "CCSD(T) on a cluster": 2.01, "HSE06-D3(BJ)": 1.83, "rev-vdW-DF2": 1.74, "RPBE": 2.16, "ωB97M-V": 1.93}], "agreement": {"margin": 0.03, "all methods but CCSD(T) on a cluster and RPBE": {"on_each_member's_sign": {"agree": 3, "disagree": 0}, "on_each_pair's_order": {"agree": 3, "disagree": 0}}, "all methods": {"on_each_member's_sign": {"agree": 3, "disagree": 0}, "on_each_pair's_order": {"agree": 3, "disagree": 0}}, "HSE06-D3(BJ) against r²SCAN+rVV10": {"on_each_member's_sign": {"agree": 3, "disagree": 0}, "on_each_pair's_order": {"agree": 3, "disagree": 0}, "mean_difference": 0.00667, "mean_absolute_difference_as_percent_of_the_mean_size": 3.8, "mean_absolute_difference_in_changes_between_members_as_percent_of_their_mean_size": 15.2}, "rev-vdW-DF2 against r²SCAN+rVV10": {"on_each_member's_sign": {"agree": 3, "disagree": 0}, "on_each_pair's_order": {"agree": 3, "disagree": 0}, "mean_difference": -0.0567, "mean_absolute_difference_as_percent_of_the_mean_size": 4.0, "mean_absolute_difference_in_changes_between_members_as_percent_of_their_mean_size": 3.8}, "ωB97M-V against r²SCAN+rVV10": {"on_each_member's_sign": {"agree": 3, "disagree": 0}, "on_each_pair's_order": {"agree": 3, "disagree": 0}, "mean_difference": 0.137, "mean_absolute_difference_as_percent_of_the_mean_size": 9.7, "mean_absolute_difference_in_changes_between_members_as_percent_of_their_mean_size": 12.7}, "CCSD(T) on a cluster against r²SCAN+rVV10": {"on_each_member's_sign": {"agree": 3, "disagree": 0}, "on_each_pair's_order": {"agree": 3, "disagree": 0}, "mean_difference": 0.197, "mean_absolute_difference_as_percent_of_the_mean_size": 13.9, "mean_absolute_difference_in_changes_between_members_as_percent_of_their_mean_size": 12.7}, "RPBE against r²SCAN+rVV10": {"on_each_member's_sign": {"agree": 3, "disagree": 0}, "on_each_pair's_order": {"agree": 3, "disagree": 0}, "mean_difference": 0.25, "mean_absolute_difference_as_percent_of_the_mean_size": 17.7, "mean_absolute_difference_in_changes_between_members_as_percent_of_their_mean_size": 25.3}}}, {"quantity": "the saddle's energy from the gas, in eV", "methods_and_checks": ["Plane-wave PAW DFT on slabs in the DFT code, with no zero-point terms. A learned potential proposed the structures, r²SCAN+rVV10 converged them, and any other method is a single point on those. Where 17 saddles from the same search were set against experiments, mostly for small molecules on silicon and metals, r²SCAN+rVV10's energy from the gas was off by 0.38 eV on average (70% of their mean size), and too low in 16. Against seven measured activation energies of eliminations from silanes, halodisilanes and germanes in the gas, r²SCAN+rVV10 with zero-point terms was off by 0.18 eV on average (8%), and missed our mark on the changes between like reactions (0.28 eV off, or about 100% of their mean size). On those molecules ωB97M-V (7%) and CCSD(T) (5%) met our marks. The highest step of one atom's removal didn't predict the measured activation energies of eight whole etches of Si and SiO₂, and missed our mark. Three of those, all by halogens or their atoms, had a stage for which no path to a stable product was found, and the other five were off by 0.8 eV on average (about 80%). RPBE has no dispersion term, so can put a state that dispersion binds, as it does a large adsorbed molecule, far too high. The methods' agreement is therefore also counted without it. A value “on a cluster” is a hybrid's on the slab, corrected to the named method on a cluster that is cut from it, and so isn't independent of that hybrid's."], "members": [{"member": "Si(100)-(2×1), with one H on each dimer atom; site 1; (*Si)₂(*SiH)SiH; bond to *Si (a back bond)", "note": "Its own record lists a doubt.", "r²SCAN+rVV10": 1.22, "CCSD(T) on a cluster": 1.42, "HSE06-D3(BJ)": 1.24, "rev-vdW-DF2": 1.18, "RPBE": 1.65, "ωB97M-V": 1.34}, {"member": "Si(100)-(2×1), with one H on each dimer atom; site 1; (*Si)₂(*SiH)SiH; bond to *SiH (a dimer bond)", "note": "Its own record lists a doubt.", "r²SCAN+rVV10": 0.77, "CCSD(T) on a cluster": 0.88, "HSE06-D3(BJ)": 0.7, "rev-vdW-DF2": 0.72, "RPBE": 1.18, "ωB97M-V": 0.81}, {"member": "Si(111), with one H on each top Si atom; site 1; (*Si)₃SiH; bond to *Si (a back bond)", "r²SCAN+rVV10": 1.67, "CCSD(T) on a cluster": 1.89, "HSE06-D3(BJ)": 1.71, "rev-vdW-DF2": 1.63, "RPBE": 2.16, "ωB97M-V": 1.79}], "agreement": {"margin": 0.03, "all methods but CCSD(T) on a cluster and RPBE": {"on_each_member's_sign": {"agree": 3, "disagree": 0}, "on_each_pair's_order": {"agree": 3, "disagree": 0}}, "all methods": {"on_each_member's_sign": {"agree": 3, "disagree": 0}, "on_each_pair's_order": {"agree": 3, "disagree": 0}}, "HSE06-D3(BJ) against r²SCAN+rVV10": {"on_each_member's_sign": {"agree": 3, "disagree": 0}, "on_each_pair's_order": {"agree": 3, "disagree": 0}, "mean_difference": -0.00333, "mean_absolute_difference_as_percent_of_the_mean_size": 3.6, "mean_absolute_difference_in_changes_between_members_as_percent_of_their_mean_size": 12.2}, "rev-vdW-DF2 against r²SCAN+rVV10": {"on_each_member's_sign": {"agree": 3, "disagree": 0}, "on_each_pair's_order": {"agree": 3, "disagree": 0}, "mean_difference": -0.0433, "mean_absolute_difference_as_percent_of_the_mean_size": 3.6, "mean_absolute_difference_in_changes_between_members_as_percent_of_their_mean_size": 1.1}, "ωB97M-V against r²SCAN+rVV10": {"on_each_member's_sign": {"agree": 3, "disagree": 0}, "on_each_pair's_order": {"agree": 3, "disagree": 0}, "mean_difference": 0.0933, "mean_absolute_difference_as_percent_of_the_mean_size": 7.7, "mean_absolute_difference_in_changes_between_members_as_percent_of_their_mean_size": 8.9}, "CCSD(T) on a cluster against r²SCAN+rVV10": {"on_each_member's_sign": {"agree": 3, "disagree": 0}, "on_each_pair's_order": {"agree": 3, "disagree": 0}, "mean_difference": 0.177, "mean_absolute_difference_as_percent_of_the_mean_size": 14.5, "mean_absolute_difference_in_changes_between_members_as_percent_of_their_mean_size": 12.2}, "RPBE against r²SCAN+rVV10": {"on_each_member's_sign": {"agree": 3, "disagree": 0}, "on_each_pair's_order": {"agree": 3, "disagree": 0}, "mean_difference": 0.443, "mean_absolute_difference_as_percent_of_the_mean_size": 36.3, "mean_absolute_difference_in_changes_between_members_as_percent_of_their_mean_size": 8.9}}}, {"quantity": "the adsorption energy, in eV", "methods_and_checks": ["Plane-wave PAW DFT on slabs in the DFT code, with no zero-point terms. A learned potential proposed the structures, r²SCAN+rVV10 converged them, and any other method is a single point on those. Where 17 saddles from the same search were set against experiments, mostly for small molecules on silicon and metals, r²SCAN+rVV10's energy from the gas was off by 0.38 eV on average (70% of their mean size), and too low in 16. Against seven measured activation energies of eliminations from silanes, halodisilanes and germanes in the gas, r²SCAN+rVV10 with zero-point terms was off by 0.18 eV on average (8%), and missed our mark on the changes between like reactions (0.28 eV off, or about 100% of their mean size). On those molecules ωB97M-V (7%) and CCSD(T) (5%) met our marks. The highest step of one atom's removal didn't predict the measured activation energies of eight whole etches of Si and SiO₂, and missed our mark. Three of those, all by halogens or their atoms, had a stage for which no path to a stable product was found, and the other five were off by 0.8 eV on average (about 80%). RPBE has no dispersion term, so can put a state that dispersion binds, as it does a large adsorbed molecule, far too high. The methods' agreement is therefore also counted without it. A value “on a cluster” is a hybrid's on the slab, corrected to the named method on a cluster that is cut from it, and so isn't independent of that hybrid's."], "members": [{"member": "Si(100)-(2×1), with one H on each dimer atom; site 1; (*Si)₂(*SiH)SiH; bond to *Si (a back bond)", "note": "Its own record lists a doubt.", "r²SCAN+rVV10": -0.25, "CCSD(T) on a cluster": -0.28, "HSE06-D3(BJ)": -0.27, "rev-vdW-DF2": -0.23, "RPBE": 0.16, "ωB97M-V": -0.31}, {"member": "Si(100)-(2×1), with one H on each dimer atom; site 1; (*Si)₂(*SiH)SiH; bond to *SiH (a dimer bond)", "note": "Its own record lists a doubt.", "r²SCAN+rVV10": -0.22, "CCSD(T) on a cluster": -0.24, "rev-vdW-DF2": -0.2, "RPBE": 0.1}, {"member": "Si(111), with one H on each top Si atom; site 1; (*Si)₃SiH; bond to *Si (a back bond)", "r²SCAN+rVV10": -0.11, "CCSD(T) on a cluster": -0.12, "HSE06-D3(BJ)": -0.13, "rev-vdW-DF2": -0.11, "RPBE": 0.09, "ωB97M-V": -0.14}]}, {"quantity": "the reaction energy, in eV", "methods_and_checks": ["Plane-wave PAW DFT on slabs in the DFT code, with no zero-point terms. A learned potential proposed the structures, r²SCAN+rVV10 converged them, and any other method is a single point on those. Where 17 saddles from the same search were set against experiments, mostly for small molecules on silicon and metals, r²SCAN+rVV10's energy from the gas was off by 0.38 eV on average (70% of their mean size), and too low in 16. Against seven measured activation energies of eliminations from silanes, halodisilanes and germanes in the gas, r²SCAN+rVV10 with zero-point terms was off by 0.18 eV on average (8%), and missed our mark on the changes between like reactions (0.28 eV off, or about 100% of their mean size). On those molecules ωB97M-V (7%) and CCSD(T) (5%) met our marks. The highest step of one atom's removal didn't predict the measured activation energies of eight whole etches of Si and SiO₂, and missed our mark. Three of those, all by halogens or their atoms, had a stage for which no path to a stable product was found, and the other five were off by 0.8 eV on average (about 80%). RPBE has no dispersion term, so can put a state that dispersion binds, as it does a large adsorbed molecule, far too high. The methods' agreement is therefore also counted without it. A value “on a cluster” is a hybrid's on the slab, corrected to the named method on a cluster that is cut from it, and so isn't independent of that hybrid's."], "members": [{"member": "Si(100)-(2×1), with one H on each dimer atom; site 1; (*Si)₂(*SiH)SiH; bond to *Si (a back bond)", "note": "Its own record lists a doubt.", "r²SCAN+rVV10": 0.29, "CCSD(T) on a cluster": 0.32, "HSE06-D3(BJ)": 0.36, "rev-vdW-DF2": 0.31, "RPBE": 0.78, "ωB97M-V": 0.22}, {"member": "Si(100)-(2×1), with one H on each dimer atom; site 1; (*Si)₂(*SiH)SiH; bond to *SiH (a dimer bond)", "note": "Its own record lists a doubt. It's to the lowest product found. The path's own is -0.35 eV in r²SCAN+rVV10. ", "r²SCAN+rVV10": -0.41, "CCSD(T) on a cluster": -0.48, "HSE06-D3(BJ)": -0.38, "rev-vdW-DF2": -0.36, "RPBE": 0.22, "ωB97M-V": -0.55}, {"member": "Si(111), with one H on each top Si atom; site 1; (*Si)₃SiH; bond to *Si (a back bond)", "note": "It's to the lowest product found, which is at another bond or site than the path. The path's own is +0.65 eV in r²SCAN+rVV10.", "r²SCAN+rVV10": 0.53, "CCSD(T) on a cluster": 0.58, "HSE06-D3(BJ)": 0.59, "rev-vdW-DF2": 0.55, "RPBE": 1.1, "ωB97M-V": 0.47}], "agreement": {"margin": 0.03, "all methods but CCSD(T) on a cluster and RPBE": {"on_each_member's_sign": {"agree": 3, "disagree": 0}, "on_each_pair's_order": {"agree": 3, "disagree": 0}}, "all methods": {"on_each_member's_sign": {"agree": 2, "disagree": 1}, "on_each_pair's_order": {"agree": 3, "disagree": 0}}, "HSE06-D3(BJ) against r²SCAN+rVV10": {"on_each_member's_sign": {"agree": 3, "disagree": 0}, "on_each_pair's_order": {"agree": 3, "disagree": 0}, "mean_difference": 0.0533, "mean_absolute_difference_as_percent_of_the_mean_size": 13.0, "mean_absolute_difference_in_changes_between_members_as_percent_of_their_mean_size": 4.3}, "rev-vdW-DF2 against r²SCAN+rVV10": {"on_each_member's_sign": {"agree": 3, "disagree": 0}, "on_each_pair's_order": {"agree": 3, "disagree": 0}, "mean_difference": 0.03, "mean_absolute_difference_as_percent_of_the_mean_size": 7.3, "mean_absolute_difference_in_changes_between_members_as_percent_of_their_mean_size": 3.2}, "ωB97M-V against r²SCAN+rVV10": {"on_each_member's_sign": {"agree": 3, "disagree": 0}, "on_each_pair's_order": {"agree": 3, "disagree": 0}, "mean_difference": -0.09, "mean_absolute_difference_as_percent_of_the_mean_size": 22.0, "mean_absolute_difference_in_changes_between_members_as_percent_of_their_mean_size": 8.5}, "CCSD(T) on a cluster against r²SCAN+rVV10": {"on_each_member's_sign": {"agree": 3, "disagree": 0}, "on_each_pair's_order": {"agree": 3, "disagree": 0}, "mean_difference": 0.00333, "mean_absolute_difference_as_percent_of_the_mean_size": 12.2, "mean_absolute_difference_in_changes_between_members_as_percent_of_their_mean_size": 12.8}, "RPBE against r²SCAN+rVV10": {"on_each_member's_sign": {"agree": 2, "disagree": 1}, "on_each_pair's_order": {"agree": 3, "disagree": 0}, "mean_difference": 0.563, "mean_absolute_difference_as_percent_of_the_mean_size": 137.4, "mean_absolute_difference_in_changes_between_members_as_percent_of_their_mean_size": 14.9}}}]}